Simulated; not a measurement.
{"formula": "Ti12InGa3", "space_group": "Pmmm", "property": "electric field gradients and quadrupole couplings", "method": {"name": "r²SCAN", "program": "dft", "known_error": "In our tests on 74 crystals, none a known magnet or with a U, 83 quadrupole couplings lay typically 10% from the measured ones, but small ones can be far off, and in four salts with nearly degenerate d orbitals Fe's Mössbauer splittings were mostly 1.6 to 3 times too large."}, "notes": ["The gradients are for atoms at rest. Vzz is the tensor's principal value of largest size. A coupling is the size of eQVzz/h, for the isotope's tabulated quadrupole moment Q (Stone, IAEA, INDC(NDS)-0833, 2021). A site's number counts its element's sites in the structure's order.", "Spin–orbit coupling is left out, which can move the gradients at and beside In. In our tests it moved some heavy elements' by next to nothing, and Bi's in Bi₂Se₃ by over half.", "The gradients are those of the magnetic state, whose order, uneven filling of the orbitals or slight distortion can give a site a gradient or an asymmetry that the structure's symmetry forbids. Where it makes a site's atoms differ, the largest is given. An NQR line leaves out the hyperfine field of that order, which would split it.", "The remaining notes are on the crystal's structure and ground state.", "r²SCAN can give a metal moments that are too large, or that the real one lacks, and can choose the wrong order."], "caution": "Some of these results are doubtful; see the notes after them.", "values": {"sites": {"Ti1": {"Vzz_1e21_V_per_m2": 2.94, "asymmetry": 0.35, "isotope": "49Ti", "quadrupole_coupling_size_MHz": 17.5, "highest_NQR_line_MHz": 3.71}, "Ti2": {"Vzz_1e21_V_per_m2": 1.82, "asymmetry": 0.35, "isotope": "49Ti", "quadrupole_coupling_size_MHz": 10.9, "highest_NQR_line_MHz": 2.3}, "Ti3": {"Vzz_1e21_V_per_m2": 2.36, "asymmetry": 0.3, "isotope": "49Ti", "quadrupole_coupling_size_MHz": 14.1, "highest_NQR_line_MHz": 3.0}, "Ti4": {"Vzz_1e21_V_per_m2": 3.2, "asymmetry": 0.1, "isotope": "49Ti", "quadrupole_coupling_size_MHz": 19.1, "highest_NQR_line_MHz": 4.1}, "Ti5": {"Vzz_1e21_V_per_m2": 3.35, "asymmetry": 0.04, "isotope": "49Ti", "quadrupole_coupling_size_MHz": 20.0, "highest_NQR_line_MHz": 4.29}, "In": {"Vzz_1e21_V_per_m2": -1.7, "asymmetry": 0.93, "isotope": "115In", "quadrupole_coupling_size_MHz": 31.7, "highest_NQR_line_MHz": 4.9}, "Ga1": {"Vzz_1e21_V_per_m2": -1.58, "asymmetry": 0.36, "Vzz_axis": "along c", "isotope": "69Ga", "quadrupole_coupling_size_MHz": 6.52, "highest_NQR_line_MHz": 3.33}, "Ga2": {"Vzz_1e21_V_per_m2": -0.45, "asymmetry": 0.01, "Vzz_axis": "along c", "isotope": "69Ga", "quadrupole_coupling_size_MHz": 1.87, "highest_NQR_line_MHz": 0.935}}}, "structure": {"cell": {"a": 5.123, "b": 5.12, "c": 10.207}, "sites": [["Ti", "2m", 0, 0.244, 0], ["Ti", "2n", 0, 0.2506, 0.5], ["Ti", "2s", 0.5, 0, 0.1278], ["Ti", "2s", 0.5, 0, 0.3763], ["Ti", "4x", 0.2499, 0.5, 0.2572], ["In", "1f", 0.5, 0.5, 0], ["Ga", "1h", 0.5, 0.5, 0.5], ["Ga", "2q", 0, 0, 0.2509]], "relaxed_in": "r²SCAN", "starting_structure": "a calculated one from the Alexandria database"}, "ground_state": {"method": "r²SCAN", "program": "dft", "energy_above_hull_meV_per_atom": 18, "magnetic_order": "antiferromagnetic"}, "notes_on_the_results": {"notes": ["By Löwdin's projections, Ga1's p orbital along the axis of Vzz holds 1.02 electrons, and the two across it 1.00 each on average; Ga2's p orbital along the axis of Vzz holds 1.00 electrons, and the two across it 1.00 each on average. These counts move charge from anions to cations, so they compare only between sites with like neighbours, and to about 0.03 electron. In our tests an imbalance of under 0.2 electron followed the gradient poorly.", "At Ti1, Ti2, Ti3, Ti4, Ti5 and In, a coarser mesh of k-points may change the gradient by up to a quarter, or by 0.04 × 10²¹ V/m² where it is small.", "Where the asymmetry is near 1, Vzz's sign and axis say little."]}, "run_times": {"this_property": ["r²SCAN single point with electric field gradients, 2 runs (32 atoms, spin-polarised): 1.9 min (120 k-points) and 1.9 min (192 k-points) on 16 vCPUs (AMD EPYC).", "r²SCAN single point (32 atoms, 192 k-points, spin-polarised): 4.0 min on 16 vCPUs (AMD EPYC).", "Together these used 2.1 vCPU-hours."]}}